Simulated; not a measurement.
{"formula": "Sc3Ga5O12", "space_group": "Ia-3d", "property": "point defect", "of": {"defect": "interstitial H"}, "method": {"name": "r²SCAN supercell at one k-point, searched from several starting structures in PBEsol, corrected for its size, and set against HSE06's band edges", "program": "VASP 6.6.1, with our DFT code for the band edges and the permittivity, and pydefect 0.10.1 for the correction", "known_error": "Hydrogen's levels were 0.07 eV from measured ones on average in eight semiconductors, though in wide gaps it came out deep where a shallow state is also seen; formation energies were 0.5 eV off for Schottky and Frenkel pairs, nearly all in halides, and a like calculation of neutral oxygen vacancies was 0.8 eV off."}, "notes": ["Charges from +1 to −1 were calculated, in a supercell of 80 atoms whose images lie 10.3 Å apart. There, at one mean-value k-point, away from Γ, VASP relaxed ten defect structures with PBEsol, and then, with r²SCAN, the best at each charge that the defect held. A relaxation stops, often at its first step in the second functional, once it is predicted to gain under 4 meV more in the first or 8 meV in the second, and that gain is counted. One that runs out of steps may have up to 50 meV left. The size correction (after Kumagai and Oba) uses a static permittivity of 21.", "Only its likeliest places were calculated, so a lower one may have been missed. Only the nearest neighbours are listed, so longer bonds may be left out. HSE06 often makes so wide a gap too narrow, by a few tenths of an eV or, in the widest, by over 2 eV, so levels may lie further from one edge or both than is given, and one just inside the true gap may be missed. The edges' error also passes into the formation energies of charged states, and of those with a shallow or localised carrier.", "The remaining notes are on the crystal's structure and ground state.", "The gap in r²SCAN is typically 20 to 30% too narrow, by our tests."], "caution": "Some of these results are doubtful; see the notes after them.", "values": {"host_band_gap_eV": 5.45, "stable_charges": [1, -1], "transition_levels": [{"charges": "+1/-1", "above_valence_band_eV": 4.26, "below_conduction_band_eV": 1.19}], "formation_energy_with_fermi_level_at_valence_band_top_eV": {"+1": -1.89, "-1": 6.63}, "formation_energy_with_fermi_level_in_mid_gap_eV": 0.84, "growth_for_these_energies": {"favours_the_defect": "most", "chemical_potentials_from_elements_at_0_K_eV": {"H": -0.71}, "in_equilibrium_with": ["H₂ gas at 1000 K and 1 bar"]}}, "structure": {"cell": {"a": 11.95}, "sites": [["Sc", "24c", 0.125, 0, 0.25], ["Ga", "16a", 0, 0, 0], ["Ga", "24d", 0.375, 0, 0.25], ["O", "96h", 0.0242, 0.0596, 0.6519]], "relaxed_in": "r²SCAN", "starting_structure": "a calculated one from the Alexandria database"}, "ground_state": {"method": "r²SCAN", "program": "our DFT code", "energy_above_hull_meV_per_atom": 51, "magnetic_order": "none"}, "notes_on_the_results": {"notes": ["Aligned by the mean electrostatic potential, HSE06's valence-band top lies 0.73 eV below r²SCAN's, and its conduction-band bottom 0.48 eV above r²SCAN's, whose gap is 4.23 eV with the supercell's settings. Unless it is said below, a deep level stays put while those edges move, so its depth changes by that edge's shift.", "The level (+1/−1) takes more than one electron at once (negative U), and there the charge 0 lies 0.67 eV higher with its electron self-trapped (and its self-interaction taken out).", "At a charge of +1, it has 1 O at 1.08 Å. At a charge of −1, it has 2 Ga at 1.78 Å, 1 Sc at 2.06 Å and 3 O at 2.12 to 2.17 Å.", "These further numbers aren't settled. The distortion that traps the electron costs 0.70 eV, so that its light would peak at 4.24 eV.", "With the Fermi level at the valence-band top, the formation energy is 3.05 eV at a charge of 0. By these runs that charge is never stable.", "H₂ is taken as no richer than at 1000 K and 1 bar, and all else is at 0 K. Steam and hydrogen's other gaseous compounds are counted only as solids at 0 K, so in a crystal that hydrogen reduces easily the true formation energy is higher. With the Fermi level less than 1.89 eV above the valence-band top its energy is below zero, so it would form until it had pushed the Fermi level back."]}, "run_times": {"this_property": ["Our DFT code, r²SCAN single point (80 atoms, 3×3×3 k-mesh): 19 s on 4 vCPUs (Intel Xeon 6975P-C).", "Our DFT code, HSE06 single point (80 atoms, 2×2×2 k-mesh): 4.2 min on 16 vCPUs (Intel Xeon).", "Our DFT code, r²SCAN single point with band energies (80 atoms, 3×3×3 k-mesh, bands at 4 k-points): 25 s on 4 vCPUs (Intel Xeon 6975P-C).", "Our DFT code, r²SCAN DFPT Γ-point phonons, permittivity and Born charges with their ground state (80 atoms, 3×3×3 k-mesh, further k-points of its own for the field's response): 11 s on one H100 GPU.", "pydefect, finite-size charge corrections, 17 runs: 2 to 3 s each on 4 vCPUs (AMD EPYC), summing to 41 s.", "Its runs, timed or not, include those on the perfect crystal, and any on an element, but not those behind its hull of competing phases."]}}